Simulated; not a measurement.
{"formula": "C6H8N2OS", "space_group": "P2_1/c", "property": "orbital make-up of the electronic states", "method": {"name": "r²SCAN+rVV10, with Löwdin's projections of the states", "program": "our DFT code", "known_error": "In our tests on 61 crystals, our DFT code and VASP agreed within 0.05 eV on a centre and 1 point on a share nine times in ten, but another choice of orbitals often changes a share by 10 to 60% of itself, and typically moves a centre by 0.1 eV, or by 0.3 for an early metal's d and 0.7 for a metal's p."}, "notes": ["Our DFT code projects the states on free atoms' orbitals, made orthogonal by Löwdin's method, and our own script averages over energy, so counts and shares are approximate.", "A shell's centre is the mean energy of the middle 80% of its filled states, over all its element's atoms, and its marks are the means around their 10% and 90% points. Its count includes its share of the bonds, so a formally empty shell has one too.", "Energies are from the valence-band top, and states are counted down to −12 eV. A shell may have gaps between its marks, so its centre is a mean and needn't be a level. Weight in a distant band can pull a mark far out, and the centre too.", "The shares of the highest filled and the lowest empty state are means over any states that are degenerate with them. Those within 0.3 eV can differ, since a flatter band nearby can outweigh that state.", "The rest of the states lies in shells that aren't named, such as most elements' outer s, or in no orbital, as between the atoms.", "The remaining notes are on the crystal's structure and ground state.", "In a crystal of molecules, the gap in r²SCAN+rVV10 was typically 35 to 45% narrower than by G₀W₀ in our tests."], "caution": "Some of these results are doubtful; see the notes after them.", "values": {"filled_shells": {"C 2p": {"electrons_per_atom": 2.6, "centre_eV": -5.16, "lower_mark_eV": -8.8, "upper_mark_eV": -1.3}, "H 1s": {"electrons_per_atom": 0.6, "centre_eV": -5.57, "lower_mark_eV": -9.0, "upper_mark_eV": -2.5}, "O 2p": {"electrons_per_atom": 4.6, "centre_eV": -3.48, "lower_mark_eV": -6.8, "upper_mark_eV": -1.1}, "N 2p": {"electrons_per_atom": 3.4, "centre_eV": -5.68, "lower_mark_eV": -10.4, "upper_mark_eV": -0.9}, "S 3p": {"electrons_per_atom": 4.4, "centre_eV": -1.26, "lower_mark_eV": -4.7, "upper_mark_eV": -0.1}}, "shares_within_0.3_eV_of_the_valence_band_top_percent": {"S 3p": 73, "N 2p": 11, "C 2p": 8, "O 2p": 4, "H 1s": 2, "the rest": 2}, "shares_within_0.3_eV_of_the_conduction_band_bottom_percent": {"C 2p": 51, "O 2p": 12, "S 3p": 11, "N 2p": 11, "H 1s": 9, "the rest": 5}, "shares_of_the_highest_filled_state_percent": {"S 3p": 82, "N 2p": 7, "O 2p": 4, "C 2p": 4, "H 1s": 1, "the rest": 2}, "shares_of_the_lowest_empty_state_percent": {"C 2p": 52, "O 2p": 13, "N 2p": 11, "S 3p": 11, "H 1s": 10, "the rest": 4}}, "structure": {"cell": {"a": 9.217, "b": 6.3, "c": 13.041, "beta": 109.26}, "sites": [["C", "4e", 0.0704, 0.0186, 0.1906], ["C", "4e", 0.1849, 0.1565, 0.225], ["C", "4e", 0.2048, 0.0234, 0.4776], ["C", "4e", 0.2282, 0.6752, 0.0455], ["C", "4e", 0.3044, 0.1604, 0.335], ["C", "4e", 0.3627, 0.699, 0.9243], ["H", "4e", -0.0111, 0.027, 0.109], ["H", "4e", 0.0534, 0.6094, 0.7412], ["H", "4e", 0.118, 0.7502, 0.0368], ["H", "4e", 0.1974, 0.2807, 0.1708], ["H", "4e", 0.2849, 0.6385, 0.1317], ["H", "4e", 0.3006, 0.1877, 0.8747], ["H", "4e", 0.3782, 0.5611, 0.5361], ["H", "4e", 0.4189, 0.1456, 0.3278], ["O", "4e", 0.1297, 0.1795, 0.4807], ["N", "4e", 0.2886, 0.5045, 0.9079], ["N", "4e", 0.325, 0.6986, 0.5016], ["S", "4e", 0.4788, 0.7166, 0.3579]], "relaxed_in": "r²SCAN+rVV10", "starting_structure": "a measured one from the Crystallography Open Database"}, "ground_state": {"method": "r²SCAN+rVV10", "program": "our DFT code", "energy_above_hull_meV_per_atom": 204, "magnetic_order": "none"}, "notes_on_the_results": {"notes": ["What a shell has below the lowest energy that is counted, as in the 2s bands of N, O and F, is left out, so its count can be short. That limit may run through a band here, so the marks and centres of N 2p may depend on it."]}, "run_times": {"this_property": ["Our DFT code, r²SCAN+rVV10 single point with density of states (72 atoms, 36 k-points, 315-point k-mesh for the density of states): 3.5 min on 16 vCPUs (Intel Xeon)."]}}